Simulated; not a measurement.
{"formula": "MgAg3", "space_group": "Pm-3m", "property": "surface energy and work function", "of": {"face": "(1 1 1)", "termination": "MgAg3, with MgAg3 at 2.38 Å beneath it as cut"}, "method": {"name": "r²SCAN on a slab", "program": "dft", "known_error": "In our r²SCAN tests, work functions were 0.2 eV too low on average and up to 0.7 (37 faces of 16 crystals), and five elements' mean surface energies within 21% of measurement; compounds' are untested."}, "notes": ["The surface stress is rough: in our test on one face of a metal, it went from 0.8 to 1.9 N/m with the mesh and the thickness.", "The cut breaks 20.4 Ag–Ag (2.91 Å) and 20.4 Mg–Ag (2.91 Å) bonds per nm², for the two new faces together.", "The slab is bare and stoichiometric. A learned potential (PET-OMat) chose its cut and starting positions, from which r²SCAN relaxed it. A reconstruction may have been missed, and no other thickness was tried."], "structure": {"cell": {"a": 4.118}, "sites": [["Mg", "1a", 0, 0, 0], ["Ag", "3c", 0, 0.5, 0.5]], "relaxed_in": "r²SCAN", "starting_structure": "a calculated one from the Materials Project", "slab": {"atoms": 28, "thickness_A": 16.6, "surface_cell": {"a": 5.82, "b": 5.82, "gamma": 60.0}}}, "values": {"surface_energy_J_per_m2": 0.93, "work_function_eV": 4.29, "tensile_surface_stress_averaged_over_directions_N_per_m": 1.1, "outer_atoms_move_out_from_slab_middle_A": {"Mg": 0.06, "Ag": -0.05}}, "ground_state": {"method": "r²SCAN", "program": "dft", "energy_above_hull_meV_per_atom": 5, "magnetic_order": "none"}, "notes_on_the_results": {"notes": ["The remaining notes are on the crystal's structure and ground state.", "The crystal lies 5 meV per atom above another structure of this formula, one built by analogy with a form of MgAu₃, in space group Cmcm."]}, "run_times": {"this_property": ["The learned potential PET-OMat, first guess at the structure, which DFT may not use (4 atoms): 12 s on 4 vCPUs (AMD EPYC).", "The learned potential PET-OMat, screening and relaxations of candidate slabs, 3 runs (at most 112 atoms): from 30 s (1 face) to 85 s (8 faces) on 16 vCPUs (AMD EPYC), summing to 2.5 min.", "r²SCAN relaxation in a fixed cell, 2 runs (cell with vacuum): 29 s (16 atoms, 81 k-points, 4 steps) and 77 s (28 atoms, 49 k-points, 5 steps) on 4 vCPUs.", "r²SCAN relaxation in a fixed cell (20 atoms, 63 k-points, cell with vacuum, 5 steps): 26 s on 16 vCPUs (AMD EPYC).", "r²SCAN relaxation in a fixed cell (40 atoms, 35 k-points, cell with vacuum, 4 steps): 4 s on one H100 GPU.", "r²SCAN single point, 6 runs: from 8 s (4 atoms, 3,136 k-points) to 46 s (28 atoms, 100 k-points, cell with vacuum) on 4 vCPUs, summing to 2.7 min.", "r²SCAN single point (20 atoms, 140 k-points, cell with vacuum): 39 s on 16 vCPUs (AMD EPYC).", "r²SCAN single point (40 atoms, 70 k-points, cell with vacuum): 4 s on one H100 GPU.", "Together these used 77 vCPU-minutes and 9 s of an H100.", "These runs were for 4 cuts of its faces together."]}}